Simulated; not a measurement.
{"formula": "Sr2CdWO6", "space_group": "I4/m", "property": "dielectric response", "method": {"name": "r²SCAN perturbation theory, at 0 K", "program": "dft"}, "notes": ["The indices and the reflectance, at normal incidence, hold well below the gap and above the vibrations, and the polarisability is by Clausius and Mossotti's relation. A single permittivity is a mean over directions, and the single index and the reflectance follow from the mean electronic permittivity. The principal indices are listed lowest first, and the birefringence is their spread.", "Tensors have x along a and y in the plane of a and b, and a Born tensor is that of the atom at its site's listed position, with a row for each direction of the field. An element's sites are numbered in the structure's order.", "The listed frequencies are harmonic, at Γ and transverse, with each degenerate set given once, and a negative one is imaginary. Stability away from Γ wasn't calculated.", "The values leave out spin–orbit coupling.", "The remaining notes are on the crystal's structure and ground state.", "A real form can lie above another if it is made at high pressure or temperature. DFT can also misrank two forms, as r²SCAN puts rutile above anatase, and hcp Co above bcc.", "In a wide-gap oxide of Ti, V, Nb, Ta, Mo or W, the gap in r²SCAN is typically 0 to 15% below the measured edge of absorption, by our tests."], "caution": "The crystal's structure or ground state is in some doubt; see the notes after the results.", "structure": {"cell": {"a": 5.724, "c": 8.325}, "sites": [["Sr", "4d", 0, 0.5, 0.25], ["Cd", "2a", 0, 0, 0], ["W", "2b", 0, 0, 0.5], ["O", "4e", 0, 0, 0.2691], ["O", "8h", 0.2082, 0.3356, 0]], "relaxed_in": "r²SCAN", "starting_structure": "a calculated one from the Materials Project"}, "values": {"static_permittivity": null, "electronic_permittivity": 4.32, "ionic_permittivity": null, "refractive_index": 2.08, "principal_refractive_indices": [2.075, 2.075, 2.088], "birefringence": 0.014, "reflectance_below_the_gap": 0.123, "electronic_polarisability_Å3_per_formula_unit": 17.1, "static_permittivity_tensor": null, "electronic_permittivity_tensor": [[4.31, 0, 0], [0, 4.31, 0], [0, 0, 4.36]], "born_charges_e": [{"site": "Sr", "mean": 2.55, "tensor": [[2.44, -0.07, 0], [0.07, 2.44, 0], [0, 0, 2.77]]}, {"site": "Cd", "mean": 2.93, "tensor": [[2.91, 0.33, 0], [-0.33, 2.91, 0], [0, 0, 2.98]]}, {"site": "W", "mean": 7.44, "tensor": [[7.49, -0.2, 0], [0.2, 7.49, 0], [0, 0, 7.33]]}, {"site": "O1", "mean": -2.55, "tensor": [[-1.7, -0.04, 0], [0.04, -1.7, 0], [0, 0, -4.26]]}, {"site": "O2", "mean": -2.59, "tensor": [[-3.59, -1.12, 0], [-1.17, -2.35, 0], [0, 0, -1.83]]}], "infrared_active_frequencies_cm-1": [97, 146, 149, 187, 224, 292, 294, 588, 615], "permittivity_that_each_adds": null, "other_optical_frequencies_cm-1": [-85, 137, 141, 248, 263, 417, 441, 584, 589, 838], "highest_polar_longitudinal_frequency_cm-1": 757}, "measured": ["Measured on Sr2CdWO6 (P21/c): highest zone-centre phonon 824 cm⁻¹ (powder, Raman)."], "ground_state": {"method": "r²SCAN", "program": "dft", "energy_above_hull_meV_per_atom": 17, "magnetic_order": "none"}, "notes_on_the_results": {"notes": ["The static permittivity is too unsure to count as a result. A vibration at Γ is imaginary, at 85i cm⁻¹, so in r²SCAN the crystal would distort, unless zero-point motion or heat holds it. The ions' response holds only at a minimum. As calculated, the static permittivity would be 34.7 in the plane of a and b and 18.6 along c, with a mean of 29.3.", "The lowest optical vibration's kinetic energy is 83% O and 17% Sr, and the highest one's 100% O.", "By site, the lowest vibration's kinetic energy is 50% O1, 34% O2 and 17% Sr.", "The structure's symmetry forbids piezoelectricity.", "The remaining notes are on the crystal's structure and ground state.", "The crystal lies 17 meV per atom above another structure of this formula, one from the Materials Project in space group P2_1/c."], "on_the_method": {"known_error": "In our tests against measurements, in r²SCAN, electronic permittivities under 5, in transition metals' compounds, were typically 10% off (4 crystals)."}}, "run_times": {"this_property": ["r²SCAN DFPT Γ-point phonons, permittivity and Born charges with their ground state (10 atoms, 4×4×4 k-mesh, further k-points of its own for the field's response): 94 s on 4 vCPUs (Intel Xeon Platinum 8375C)."]}}